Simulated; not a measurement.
{"formula": "FeBO3", "space_group": "R-3c", "property": "the gap in a hybrid made for molecules, with unscreened exchange at long range", "method": {"name": "a long-range corrected hybrid, starting from the crystal as relaxed in r²SCAN+U (U = 2.5 eV on Fe)", "program": "dft", "settings": {"hybrid": "CAM-B3LYP"}, "run_in": "CAM-B3LYP", "as_run": ["The DFT code calculated the crystal as relaxed in r²SCAN+U, with no atom moved and in its magnetic order, in CAM-B3LYP, which has 19% exact exchange at short range and 65% at long range, with parameters fitted to molecules."], "in_general": "CAM-B3LYP (Yanai et al., 2004) and LC-ωPBE (Vydrov and Scuseria, 2006) lack a crystal's screening. Spin–orbit coupling and zero-point motion are left out. Allowing for those, in our tests CAM-B3LYP's gaps were 1 to 3 eV too wide in semiconductors and main-group oxides, and LC-ωPBE's 4 to 5, reaching 5 and 7 with partly filled d shells. CAM-B3LYP was within about 1 eV in alkali halides and alkaline-earth fluorides. The DFT code gives the levels and the moments. Our own scripts find the band edges, taking levels between the k-mesh's points from a like hybrid of shorter range."}, "notes": ["The DFT code calculated the crystal as relaxed in r²SCAN+U, with no atom moved and in its magnetic order, in CAM-B3LYP, which has 19% exact exchange at short range and 65% at long range, with parameters fitted to molecules."], "structure": {"cell": {"a": 4.633, "c": 14.535}, "sites": [["Fe", "6b", 0, 0, 0], ["B", "6a", 0, 0, 0.25], ["O", "18e", 0.2972, 0, 0.25]], "relaxed_in": "r²SCAN+U (U = 2.5 eV on Fe)", "starting_structure": "a measured one from the Crystallography Open Database"}, "values": {"band_gap_by_CAM-B3LYP_in_eV": 6.81}, "notes_on_the_results": {"notes": ["Band gap (CAM-B3LYP): 6.81 eV, direct, at the zone-boundary point k = (0.5, 0, 0.5). r²SCAN+U's own gap is 2.63 eV, and direct. Here k is in the reciprocal axes of the conventional cell.", "Moments in CAM-B3LYP: Fe 4.11 (4.05 before) μB, with a net moment of 0.00 μB per formula unit."]}, "run_times": {"this_calculation": ["CAM-B3LYP single point (10 atoms, 108 k-points, spin-polarised): 30 s on 16 vCPUs (AMD EPYC).", "The DFT code, double-range-separated hybrid single point with band energies (10 atoms, 108 k-points, bands at 4 k-points, spin-polarised): 60 s on 16 vCPUs (AMD EPYC).", "Together these used 24 vCPU-minutes."]}}